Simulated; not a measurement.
{"formula": "PdH", "space_group": "Fm-3m", "property": "the elastic constants, and the bulk, shear and Young's moduli", "method": {"name": "small strains, starting from the crystal as relaxed in rVV10", "program": "VASP 6.6.1", "run_in": "rVV10", "as_run": ["VASP strained the relaxed crystal, in rVV10."], "in_general": "The cell is strained slightly along each independent direction, its atoms are relaxed, and the elastic constants are read from the stresses, in the ground state's own method and magnetic order. The moduli are Hill's means for a dense polycrystal at 0 K. They say how a perfect crystal gives at first, and nothing of when it yields or breaks. Our DFT code, VASP or ABINIT gives the forces and stresses, and our own scripts fit the constants to them. Outside our DFT code they also relax the atoms, and they correct VASP's stress for its cutoff."}, "notes": ["VASP strained the relaxed crystal, in rVV10."], "caution": "Some of these results are doubtful; see the notes after them.", "values": {"bulk_modulus_in_GPa": 166, "shear_modulus_in_GPa": 33, "Young's_modulus_in_GPa": 92}, "structure": {"cell": {"a": 4.169}, "sites": [["Pd", "4a", 0, 0, 0], ["H", "4b", 0.5, 0.5, 0.5]], "relaxed_in": "rVV10", "starting_structure": "a measured one from the Crystallography Open Database"}, "notes_on_the_results": {"notes": ["Elastic constants in GPa (atoms relaxed under strains of about 2%): C₁₁ = 185, C₁₂ = 157, C₄₄ = 56.6.", "A polycrystal, by Hill's mean: bulk modulus 166 GPa, shear modulus 32.8 GPa, Young's modulus 92.4 GPa, Poisson's ratio 0.41. The crystal is so anisotropic that the mean is only a rough guide, since Reuss's and Voigt's bounds put the shear modulus between 26.0 and 39.7 GPa."]}, "run_times": {"this_calculation": ["The learned potential PET-OMat, finite-difference Hessian to precondition DFT's relaxation, 2 runs (2 atoms): 1 s each on 4 vCPUs (Intel Xeon).", "VASP, rVV10 relaxation in a fixed cell for the elastic constants, 2 runs (2 atoms, 28×28×28 k-mesh, 1 step): 92 s to 1.8 min each on 16 vCPUs.", "Together these used 54 vCPU-minutes."]}}